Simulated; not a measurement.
{"formula": "SrVRh2", "space_group": "P4/mmm", "property": "relaxed structure and formation energy", "method": {"name": "r²SCAN", "program": "dft", "known_error": "On magnetic metals in our tests, it missed measured formation enthalpies by 0.08 eV per atom and volumes by 2% on average. Its competing phases and elements may have used any of our builds. Put on one zero, their energies agreed within 0.13 meV per atom in nine of ten, but about one magnetic run in fifty ended in another state."}, "notes": ["A learned potential took the relaxation's first steps, and DFT finished it. No distortion of lower symmetry was looked for, except any that an order of spins or orbitals brings, so the crystal may be unstable against one.", "The hull is built from a list of measured and predicted phases of these elements, in the same method. Most of those were relaxed by a learned potential and then loosely by DFT, which in a few left the potential's cell as it was.", "In our tests the cohesive energies of 22 transition metals missed by 0.4 eV per atom on average, and a compound carries its elements' errors in proportion.", "The states at the Fermi level are averaged over about 0.1 eV.", "Our list of phases has no other structure of this formula, so none was compared.", "r²SCAN can give a metal moments that are too large, or that the real one lacks, and can choose the wrong order."], "caution": "Some of these results are doubtful; see the notes after them.", "values": {"formation_energy_eV_per_atom": -0.201, "energy_above_hull_meV_per_atom": 149, "cohesive_energy_eV_per_atom": 4.54, "band_gap_eV": 0.0, "states_at_fermi_level_per_eV_per_atom": 0.51, "unenhanced_sommerfeld_coefficient_mJ_per_K2_per_mol_of_atoms": 1.2, "density_g_per_cm3": 8.06, "volume_Å3_per_atom": 17.74, "magnetic_order": "ferromagnetic", "kind_of_order_is_decided_in_this_method": false, "net_moment_μB_per_formula_unit": 0.74, "dimensions_of_bonding": 3, "is_polar": false, "nearest_neighbours_Å": {"V–Rh": 2.58, "Sr–Sr": 3.08}, "neighbours": {"Sr": "4 Sr at 3.08 Å and 8 Rh at 3.21 Å [cuboctahedron]", "V": "8 Rh at 2.58 Å and 4 V at 3.08 Å", "Rh": "4 V at 2.58 Å, 5 Rh (1 at 2.78 and 4 at 3.08 Å) and 4 Sr at 3.21 Å"}, "shortest_distances_of_other_pairs_Å": {"Sr–V": 3.75}, "lowest_mixture_of_other_formulas": [{"formula": "Sr5Rh2", "space_group": "C2/c", "share_of_atoms": 0.35, "formation_energy_eV_per_atom": -0.195, "structure_is_from": "Alexandria"}, {"formula": "VRh", "space_group": "Cmmm", "share_of_atoms": 0.35, "formation_energy_eV_per_atom": -0.442, "structure_is_from": "the Materials Project"}, {"formula": "VRh3", "space_group": "P6_3/mmc", "share_of_atoms": 0.3, "formation_energy_eV_per_atom": -0.424, "structure_is_from": "the Materials Project"}], "energy_above_that_mixture_meV_per_atom": 149}, "structure": {"cell": {"a": 3.075, "c": 7.503}, "sites": [["Sr", "1a", 0, 0, 0], ["V", "1b", 0, 0, 0.5], ["Rh", "2h", 0.5, 0.5, 0.3149]], "relaxed_in": "r²SCAN", "before_relaxation": {"source": "a calculated one from the Alexandria database", "space_group": "P4/mmm", "cell": {"a": 3.1, "c": 7.577}, "sites": [["Sr", "1a", 0, 0, 0], ["V", "1b", 0, 0, 0.5], ["Rh", "2h", 0.5, 0.5, 0.3164]]}}, "notes_on_the_results": {"notes": ["The formation energy is relative to fcc Sr (ferromagnetic in r²SCAN, unlike the real metal; the moments lower that metal by about 8 meV per Sr atom), bcc V and fcc Rh.", "The VRh₃ in the mixture lies 9 meV per atom below a measured form, which is in space group Pm-3m (COD 1523066).", "The magnetic order is undecided, since the lowest states are too close to rank with confidence."]}, "run_times": {"relaxation_and_ground_state": ["The learned potential PET-OMat, first guess at the structure, which DFT may not use (4 atoms): 8 s on 4 vCPUs (Intel Xeon).", "r²SCAN single point, 11 runs: from 3 s (4 atoms, 128 k-points, spin-polarised) to 12 s (8 atoms, 300 k-points, spin-polarised, light settings) on 4 vCPUs (AMD EPYC), summing to 75 s.", "r²SCAN single point, 4 runs (spin-polarised): from 13 s (16 atoms, 192 k-points, light settings) to 49 s (16 atoms, 768 k-points) on 16 vCPUs, summing to 99 s.", "r²SCAN relaxation, 2 runs (4 atoms, 576 k-points): 5 s (6 steps) and 8 s (spin-polarised, 5 steps) on 4 vCPUs (AMD EPYC).", "r²SCAN relaxation, 5 runs: from 10 s (4 atoms, 3,072 k-points, 5 steps) to 23 s (4 atoms, 2,904 k-points, spin-polarised, 4 steps) on 16 vCPUs (Intel Xeon), summing to 87 s.", "r²SCAN single point with band energies (4 atoms, 3,072 k-points, bands at 270 k-points, spin-polarised): 15 s on 16 vCPUs (Intel Xeon).", "Together these used 60 vCPU-minutes."]}}